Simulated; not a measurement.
{"reaction": "CdI → Cd + I", "what": "Loss of I from cadmium monoiodide as a radical, in the gas", "about": "Each species is calculated as one uncharged molecule in vacuum, in its lowest form found, whatever its form in a real solid, liquid or vapour. Molecules are chosen to fill series, and some have never been made.", "series": ["Loss of I from MI as a radical, in the gas", "Loss of X from CdX as a radical, in the gas"], "method": {"program": "The DFT code, in Gaussian basis sets, with all electrons and scalar relativity (X2C).", "structures": "Shapes, conformers and spins were searched with the learned potential OrbMol-v2. The lowest few of each spin were then relaxed in PBE0-D3(BJ), which also gave the harmonic vibrations. That used x2c-TZVPPall on C and H, and the energies' basis on other atoms.", "energies": "Single points on those structures, each with a search for lower electronic states, in x2c-TZVPPall (quadruple zeta from K on) with added diffuse functions, and with no counterpoise correction. Open shells are unrestricted, and so is a singlet where that lowers it. Each species has the spin that is lowest in ωB97M-V, which is the main method. ωB97M(2) is a double hybrid.", "CCSD(T)": "On restricted Hartree–Fock orbitals, in x2c-TZVPPall, plus MP2's change on going to x2c-QZVPPall with added diffuse functions. Hf to Hg instead have cc-pwCVTZ-PP and cc-pwCVQZ-PP, with core potentials. The valence is correlated, with any shells just under it, and the rest is frozen. It isn't extrapolated to a complete basis.", "thermal_terms": "An ideal gas at 1 bar, of rigid rotors with PBE0-D3(BJ)'s unscaled harmonic vibrations. The entropy of modes under about 100 cm⁻¹ is damped by Grimme's formula. Only one conformer counts, so entropies and free energies of floppy molecules are rough. All the methods share these terms, and the spin–orbit shift.", "charges_and_bond_orders": "Intrinsic charges and spin populations come from the DFT code's own form of intrinsic atomic orbitals, and bond orders are Wiberg–Mayer indices in similar orbitals.", "spin_orbit_coupling": "Its shift is that of self-consistent two-component PBE0, in a triple-zeta basis with spin–orbit core potentials on heavy atoms. A light degenerate radical has its first-order lowering instead, and a free F, Cl or Br atom has its hydride's shift plus that lowering (an atom's from the DFT code's built-in PBE atom)."}, "check_against_measurements": "On 36 measured main-group bond enthalpies (nearly all to H, halogens or alkyls, and none of them to Ga or In), ωB97M-V is off by a mean of 10 kJ/mol (3.1%), and passes the marks that were set beforehand. Its changes between like molecules are 18% off, and 40 of the 40 clear ones have the right sign. The other methods' mean errors are PBE0-D3(BJ) 4.7% on 39, r²SCAN-D4 5.4% on 39, ωB97M(2) 3.3%, CCSD(T) 3.3% on 38. Cases that the two ωB97M functionals were probably fitted to don't count for those.", "check_of_the_search": "Of 139 random reactions that were searched again, with 2.5 times the effort and other random starts, 0 of 263 species and 2 of 32 saddles came out over 4 kJ/mol lower. The largest fall in a barrier was 41 kJ/mol (13%). The reaction enthalpies moved by a mean of 0.1 kJ/mol (0.04%). That leaves out 1 whose repeat hadn't ended.", "products_less_reactants": {"enthalpy_at_298_K_kJ_per_mol": {"ωB97M-V": 94.7, "PBE0-D3(BJ)": 109.6, "r²SCAN-D4": 115.4, "ωB97M(2)": 99.2, "CCSD(T)": 83.8}, "agreement": "The 5 values agree on its sign. They span 32 kJ/mol, or 33% of ωB97M-V's.", "its_parts_kJ_per_mol": {"ωB97M-V electronic energy": 123.1, "spin–orbit shift": -29.6, "PBE0-D3(BJ) zero-point energy": -1.0, "heating to 298 K": 2.1}, "PBE0-D3(BJ)_entropy_at_298_K_J_per_mol_K": 76, "ωB97M-V_Gibbs_energy_at_1_bar_kJ_per_mol": {"298 K": 72, "500 K": 56, "700 K": 40}, "D3(BJ)_dispersion's_part_of_PBE0's_value_kJ_per_mol": 4.6}, "the_broken_bond_in_PBE0-D3(BJ)": {"ligand": "I", "distances_Å": {"Cd–I": 2.688}, "bond_order": 0.59, "relaxed_force_constant_N_per_m": 104, "ligand's_intrinsic_charge_e": -0.65, "ligand's_Bader_charge_e": -0.43, "electronic_energy_to_part_the_unrelaxed_fragments_kJ_per_mol": 137, "their_relaxation_afterwards_kJ_per_mol": {"the rest": 0, "the ligand": 0}}, "ceilings_on_the_rate": {"method": "A rough ceiling, as no path was searched: the equilibrium constant, times the rate at which the two products would rejoin if every collision of hard spheres 5 Å across did so, and at most kT/h. A barrier to rejoining, a change of spin or the need to line up makes the real rate lower, perhaps by powers of ten. It's the forward rate alone, in the high-pressure limit, so a small molecule at a reactor's pressure can be far slower, and a surface far faster. The rates aren't checked against measurements, and an error of 10 kJ/mol changes one 8-fold at 300 °C. The methods share their entropies, whose error can be tenfold too, and isn't in the spread.", "200 °C": {"log10_of_the_rate_per_s": {"ωB97M-V": 3.2, "PBE0-D3(BJ)": 1.6, "r²SCAN-D4": 0.9, "ωB97M(2)": 2.7, "CCSD(T)": 4.4}, "spread_across_methods_in_powers_of_ten": 3.5, "in_ωB97M-V": {"set_by": "the products' parting", "ΔH_kJ_per_mol": 95, "log10_of_the_prefactor_of_exp(−ΔH/RT)_per_s": 13.8}}, "300 °C": {"log10_of_the_rate_per_s": {"ωB97M-V": 5.0, "PBE0-D3(BJ)": 3.7, "r²SCAN-D4": 3.2, "ωB97M(2)": 4.6, "CCSD(T)": 6.0}, "spread_across_methods_in_powers_of_ten": 2.9, "in_ωB97M-V": {"set_by": "the products' parting", "ΔH_kJ_per_mol": 96, "log10_of_the_prefactor_of_exp(−ΔH/RT)_per_s": 13.8}}, "400 °C": {"log10_of_the_rate_per_s": {"ωB97M-V": 6.3, "PBE0-D3(BJ)": 5.2, "r²SCAN-D4": 4.7, "ωB97M(2)": 6.0, "CCSD(T)": 7.2}, "spread_across_methods_in_powers_of_ten": 2.5, "in_ωB97M-V": {"set_by": "the products' parting", "ΔH_kJ_per_mol": 96, "log10_of_the_prefactor_of_exp(−ΔH/RT)_per_s": 13.8}}}, "species": [{"species": "CdI", "name": "cadmium monoiodide", "formula": "CdI", "spin": "doublet", "⟨S²⟩_in_ωB97M-V": 0.757, "starts_relaxed": {"by the learned potential": 8, "by DFT, until clearly higher": 1}, "in_PBE0-D3(BJ)": {"bonds_to_the_centre": [{"ligand": "I", "count": 1, "distances_Å": {"Cd–I": 2.688}, "bond_order": 0.59, "relaxed_force_constant_N_per_m": 104, "ligand's_intrinsic_charge_e": -0.65}], "centre's_charge_e": {"intrinsic": 0.65, "Bader": 0.43}, "centre's_intrinsic_spin_population": 0.66, "dipole_moment_D": 3.02, "highest_filled_level_eV": -6.23, "orbital_gap_eV": 2.5, "zero_point_energy_kJ_per_mol": 1.0, "entropy_at_298_K_J_per_mol_K": 273, "strongest_harmonic_infrared_bands_[cm⁻¹,km/mol]": [[172, 11]], "atoms_Å": "Cd 0.000 0.000 0.000; I -2.647 -0.219 -0.413"}}, {"species": "Cd", "name": "cadmium atom", "formula": "Cd", "spin": "singlet", "spins_tried": ["singlet", "triplet"], "in_PBE0-D3(BJ)": {"dipole_moment_D": 0.0, "highest_filled_level_eV": -6.33, "orbital_gap_eV": 5.69, "zero_point_energy_kJ_per_mol": 0.0, "entropy_at_298_K_J_per_mol_K": 168, "atoms_Å": "Cd 0.000 0.000 0.000"}}, {"species": "I", "name": "iodine atom", "formula": "I", "smiles": "[I]", "spin": "doublet", "⟨S²⟩_in_ωB97M-V": 0.753}], "run_times": ["search over shapes, conformers and spins, with the learned potential OrbMol-v2 (2 atoms): 10 s on 4 vCPUs (AMD EPYC).", "PBE0-D3(BJ) relaxations and vibrations, in the DFT code, 3 runs (1 to 2 atoms): 6 to 89 s each on 4 vCPUs (AMD EPYC).", "single points in four functionals, with PBE0's charges and bond orders, in the DFT code, 3 runs (1 to 2 atoms): 7 to 69 s each on 4 vCPUs (AMD EPYC).", "PBE0 single points without and with spin–orbit coupling, in the DFT code, 3 runs (1 to 2 atoms): 4 to 27 s each on 4 vCPUs (AMD EPYC).", "CCSD(T) in a triple-zeta basis, and MP2 in a quadruple-zeta one, in the DFT code (2 atoms): 22 s on 8 vCPUs (AMD EPYC).", "CCSD(T) in a triple-zeta basis, and MP2 in a quadruple-zeta one, in the DFT code, 2 runs (1 atoms): 4 to 5 s each on 4 vCPUs (AMD EPYC).", "PBE0-D3(BJ) single points of the two unrelaxed fragments, in the DFT code (1 atoms): 11 s on 4 vCPUs (AMD EPYC)."]}